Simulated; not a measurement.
{"formula": "BaCa2Ga2Al2", "space_group": "R-3m", "property": "electric field gradients and quadrupole couplings", "method": {"name": "r²SCAN", "program": "dft", "known_error": "In our tests on 74 crystals, 83 quadrupole couplings of various elements lay typically 10% from the measured ones, and within 25% four times in five, though small ones can be far off."}, "notes": ["The gradients are for atoms at rest. Vzz is the tensor's principal value of largest size. A coupling is the size of eQVzz/h, for the isotope's tabulated quadrupole moment Q (Stone, IAEA, INDC(NDS)-0833, 2021)."], "caution": "Some of these results are doubtful; see the notes after them.", "values": {"sites": {"Ba": {"Vzz_1e21_V_per_m2": -3.76, "asymmetry": 0.0, "isotope": "137Ba", "quadrupole_coupling_size_MHz": 21.5, "highest_NQR_line_MHz": 10.7}, "Ca": {"Vzz_1e21_V_per_m2": 2.01, "asymmetry": 0.0, "isotope": "43Ca", "quadrupole_coupling_size_MHz": 1.98, "highest_NQR_line_MHz": 0.425}, "Ga": {"Vzz_1e21_V_per_m2": 1.43, "asymmetry": 0.0, "isotope": "69Ga", "quadrupole_coupling_size_MHz": 5.89, "highest_NQR_line_MHz": 2.95}, "Al": {"Vzz_1e21_V_per_m2": 1.14, "asymmetry": 0.0, "Vzz_axis": "along c", "isotope": "27Al", "quadrupole_coupling_size_MHz": 4.04, "highest_NQR_line_MHz": 1.21}}}, "structure": {"cell": {"a": 4.563, "c": 31.697}, "sites": [["Ba", "3a", 0, 0, 0], ["Ca", "6c", 0, 0, 0.1327], ["Ga", "6c", 0, 0, 0.2476], ["Al", "6c", 0, 0, 0.4121]], "relaxed_in": "r²SCAN", "starting_structure": "a calculated one from the Alexandria database"}, "ground_state": {"method": "r²SCAN", "program": "dft", "energy_above_hull_meV_per_atom": 66, "magnetic_order": "none"}, "notes_on_the_results": {"notes": ["By Löwdin's projections, Al's p orbital along the axis of Vzz holds 0.82 electrons, and the two across it 0.73 each on average. These counts move charge from anions to cations, so they compare only between sites with like neighbours, and to about 0.03 electron. In our tests an imbalance of under 0.2 electron followed the gradient poorly.", "At Ba, Ca and Ga, a coarser mesh of k-points may change the gradient by up to a quarter, or by 0.04 × 10²¹ V/m² where it is small."]}, "run_times": {"this_property": ["r²SCAN single point with electric field gradients (7 atoms, 2,700 k-points): 25 s on 16 vCPUs (Intel Xeon).", "r²SCAN single point with electric field gradients (7 atoms, 1,058 k-points): 36 s on 4 vCPUs (Intel Xeon).", "r²SCAN single point (7 atoms, 578 k-points): 29 s on 4 vCPUs (Intel Xeon).", "Together these used 11 vCPU-minutes."]}}